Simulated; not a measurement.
{"formula": "Ta6MoIr", "space_group": "I4/mmm", "property": "surface energy and work function", "of": {"face": "(0 0 1)", "terminations": ["MoIr, with 2 Ta at 1.60 Å beneath it as cut", "2 Ta, with 2 Ta at 1.70 Å and 2 Ta at 3.40 Å beneath it as cut"]}, "method": {"name": "r²SCAN on a slab", "program": "dft", "known_error": "In our r²SCAN tests, work functions were 0.2 eV too low on average and up to 0.7 (37 faces of 16 crystals), and five elements' mean surface energies within 21% of measurement; compounds' are untested."}, "notes": ["The surface stress is rough: in our test on one face of a metal, it went from 0.8 to 1.9 N/m with the mesh and the thickness.", "The cut breaks 24.2 Ta–Ir (2.78 to 3.32 Å), 24.2 Ta–Mo (2.78 to 3.28 Å) and 9.7 Ta–Ta (3.21 Å) bonds per nm², for the two new faces together.", "The slab's two sides differ, so its energy and stress are their means, and any pair of numbers is in the order of the terminations.", "The slab is bare and stoichiometric. A learned potential (PET-OMat) chose its cut and starting positions, from which r²SCAN relaxed it, with its middle held. A reconstruction may have been missed, and no other thickness was tried.", "The values leave out spin–orbit coupling."], "structure": {"cell": {"a": 4.549, "c": 13.212}, "sites": [["Ta", "4e", 0, 0, 0.2485], ["Ta", "8g", 0, 0.5, 0.1213], ["Mo", "2a", 0, 0, 0], ["Ir", "2b", 0, 0, 0.5]], "relaxed_in": "r²SCAN", "starting_structure": "a calculated one from the Alexandria database", "slab": {"atoms": 16, "thickness_A": 13.2, "surface_cell": {"a": 4.55, "b": 4.55, "gamma": 90.0}}}, "values": {"mean_surface_energy_J_per_m2": 3.37, "work_function_eV": [4.01, 4.02], "mean_tensile_surface_stress_averaged_over_directions_N_per_m": 1.0, "outer_atoms_move_out_from_slab_middle_A": [{"Mo": -0.15, "Ir": -0.27}, {"Ta": -0.16}]}, "ground_state": {"method": "r²SCAN", "program": "dft", "energy_above_hull_meV_per_atom": 17, "magnetic_order": "none"}, "notes_on_the_results": {"notes": ["Another cut of this face gives 3.23 J/m²."]}, "run_times": {"this_property": ["The learned potential PET-OMat, first guess at the structure, which DFT may not use (8 atoms): 11 s on 4 vCPUs (AMD EPYC).", "The learned potential PET-OMat, screening and relaxations of candidate slabs, 3 runs (at most 112 atoms): from 29 s (1 face) to 2.5 min (14 faces) on 16 vCPUs, summing to 3.4 min.", "r²SCAN relaxation in a fixed cell, 6 runs (cell with vacuum, 6 steps): from 20 s (16 atoms, 64 k-points) to 3.2 min (48 atoms, 24 k-points) on 16 vCPUs, summing to 7.0 min.", "r²SCAN single point, 9 runs: from 14 s (8 atoms, 2,304 k-points) to 3.1 min (8 atoms, 2,349 k-points) on 16 vCPUs, summing to 9.4 min.", "r²SCAN single point, 2 runs: 67 s (16 atoms, 144 k-points, cell with vacuum) and 75 s (8 atoms, 1,440 k-points) on 4 vCPUs (Intel Xeon).", "Together these used 5.5 vCPU-hours.", "These runs were for 6 cuts of its faces together."]}}